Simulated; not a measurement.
{"material": "amorphous Si₀.₇Nb₀.₃O₂.₁₅ on 4H-SiC", "family": "amorphous insulators on GaN and silicon carbide", "design": {"channel": "4H-SiC", "host": "Si", "guest": "Nb", "share": 0.3, "nitrogen": 0}, "what": "one cell of amorphous Si₀.₇Nb₀.₃O₂.₁₅", "formula": "Nb10O73Si24", "method": "Quenched from the melt with the learned potential PET-MAD, which also gave the vibrations, and relaxed with its cell in r²SCAN (our DFT code). The gap with vibrations is from one snapshot, so its difference from the gap at rest is noisy. A gap is at Γ. It passes over one filled level for every 20 anions, and up to as many empty ones that are spread over fewer than ten atoms. The optical permittivity is from r²SCAN in VASP.", "check_against_measurements": {"summary": "Barriers for holes were compared with 18 photoemission values from three groups, mostly of simple oxides on GaN. A change of insulator within one group's values was 0.63 eV off, against 1.03 eV for predicting no change, but among the metal oxides alone it was hardly better than predicting no change. Barriers for electrons failed the same check (1.6 eV off, no better than no change), and oxynitrides, the interface's own dipole and the other properties are unchecked.", "properties": {"barrier for holes": {"bar": "missed, with an error in a change of 0.63 eV, where 0.5 was allowed and predicting no change gives 1.03", "least_change_taken_as_resolved": "0.65 eV"}}, "failed": {"barrier for electrons": "an error in a change of 1.63 eV, against a bar of 0.50 and 1.60 for predicting no change"}}, "known_limit": "Against 12 measured cases on GaN and SiC, ten of this method's conduction edges were within about 0.8 eV, as often high as low. MgO's was about 3 eV too low, and that of an oxide of Al and Ti 1.5 eV too high. So a change in the barrier for electrons between insulators was no better than predicting none.", "caveats": ["By our own rule, a cell is partly crystallised if its cations' strongest Bragg peak is over half a perfect crystal's. Glassy ones have 0.15 to 0.4 of it, and some lie between.", "The hybrid's gaps of these glasses can miss those of real films by about 2 eV either way. Silica's is 9.9 eV against a measured 8.9 (Afanas'ev and Stesmans, 2000), and MgO's barriers on GaN are 2.3 eV for holes and 0.1 for electrons, against a measured 1.2 and 2.8 (Supardan and colleagues, 2019)."], "quench_ps": 13.8, "partly_crystallised": false, "density_g_cm3": 2.711, "optical_permittivity_zz": 2.605, "gap_ev": {"r2scan": 4.414, "hse06": 5.567, "dielectric_dependent_pbe0": 7.684, "dielectric_dependent_pbe0_with_vibrations": 7.304}, "cations": {"Nb": {"anions_around": 5.1, "median_bond_angstrom": 1.929}, "Si": {"anions_around": 4.0, "median_bond_angstrom": 1.621}}, "largest_force_left_ev_angstrom": 0.065, "structure_from_learned_potential": {"lattice_angstrom": [[11.932, 0.0, 0.0], [0.0, 11.932, 0.0], [0.0, 0.0, 11.932]], "sites_fractional": [["O", 0.3291, 0.9904, 0.9058], ["O", 0.0175, 0.2609, 0.5165], ["O", 0.8436, 0.1687, 0.2157], ["O", 0.0246, 0.0811, 0.8977], ["Nb", 0.3872, 0.1031, 0.4114], ["Nb", 0.9234, 0.2057, 0.8628], ["Nb", 0.3048, 0.637, 0.0683], ["Si", 0.6896, 0.4616, 0.3513], ["Si", 0.9978, 0.6729, 0.8373], ["Si", 0.7246, 0.3877, 0.5892], ["O", 0.6669, 0.9419, 0.7189], ["O", 0.3764, 0.3598, 0.9091], ["O", 0.0986, 0.7647, 0.836], ["O", 0.5188, 0.7766, 0.4282], ["O", 0.1393, 0.9194, 0.995], ["O", 0.1704, 0.4, 0.4213], ["O", 0.2808, 0.823, 0.4823], ["Si", 0.8551, 0.0823, 0.1149], ["O", 0.0442, 0.8378, 0.5075], ["O", 0.8911, 0.6972, 0.9208], ["O", 0.7813, 0.5628, 0.3715], ["O", 0.4562, 0.0231, 0.7189], ["O", 0.4518, 0.2378, 0.4561], ["Si", 0.7732, 0.8701, 0.2218], ["O", 0.8105, 0.7735, 0.1317], ["O", 0.4993, 0.9948, 0.3655], ["O", 0.2414, 0.6187, 0.6024], ["O", 0.3968, 0.1598, 0.2516], ["O", 0.6441, 0.7496, 0.6079], ["O", 0.5808, 0.4933, 0.2768], ["O", 0.5505, 0.9963, 0.9119], ["O", 0.8871, 0.0771, 0.5227], ["Si", 0.3104, 0.4575, 0.8453], ["Si", 0.7019, 0.8737, 0.6059], ["Si", 0.6568, 0.2773, 0.7998], ["O", 0.4651, 0.6169, 0.5712], ["O", 0.5892, 0.3211, 0.9076], ["O", 0.2547, 0.7553, 0.1566], ["O", 0.1724, 0.6629, 0.3649], ["Si", 0.5765, 0.0245, 0.7795], ["O", 0.2509, 0.2013, 0.4168], ["Si", 0.3579, 0.5479, 0.6173], ["O", 0.9413, 0.6565, 0.7131], ["O", 0.6257, 0.1499, 0.7694], ["O", 0.9532, 0.4223, 0.3737], ["O", 0.0423, 0.2602, 0.2918], ["O", 0.6401, 0.3577, 0.691], ["Si", 0.5806, 0.8906, 0.3868], ["Nb", 0.8985, 0.3166, 0.2299], ["O", 0.6587, 0.9348, 0.491], ["O", 0.9253, 0.3711, 0.0999], ["Si", 0.3716, 0.9419, 0.6492], ["Nb", 0.1194, 0.0031, 0.2532], ["O", 0.4452, 0.8296, 0.6309], ["O", 0.2057, 0.0925, 0.1382], ["Si", 0.9169, 0.5569, 0.3837], ["Si", 0.0233, 0.9853, 0.9915], ["O", 0.4128, 0.994, 0.103], ["Si", 0.9126, 0.1987, 0.577], ["O", 0.3794, 0.41, 0.2878], ["O", 0.2792, 0.5486, 0.9384], ["Si", 0.4355, 0.0375, 0.9751], ["Si", 0.9056, 0.7725, 0.0327], ["O", 0.382, 0.5161, 0.7468], ["O", 0.3207, 0.7584, 0.9444], ["O", 0.8591, 0.8836, 0.3308], ["Si", 0.0581, 0.3291, 0.407], ["Nb", 0.1107, 0.6885, 0.2139], ["O", 0.9411, 0.1745, 0.7084], ["O", 0.0897, 0.8556, 0.2495], ["Nb", 0.325, 0.3422, 0.4203], ["O", 0.0476, 0.5505, 0.8726], ["O", 0.7886, 0.2818, 0.832], ["O", 0.0199, 0.7267, 0.0882], ["Si", 0.3304, 0.0644, 0.1856], ["Nb", 0.9274, 0.9317, 0.4669], ["O", 0.8415, 0.1387, 0.994], ["Nb", 0.233, 0.8628, 0.8766], ["Si", 0.4762, 0.3039, 0.9804], ["Si", 0.0674, 0.4362, 0.8041], ["O", 0.7714, 0.9826, 0.1465], ["O", 0.6518, 0.8531, 0.2765], ["O", 0.4288, 0.5702, 0.139], ["O", 0.9631, 0.5916, 0.5081], ["Si", 0.9256, 0.5483, 0.6335], ["O", 0.8017, 0.4954, 0.6235], ["O", 0.2779, 0.9931, 0.2992], ["Si", 0.4745, 0.4556, 0.2006], ["O", 0.0386, 0.034, 0.3785], ["O", 0.354, 0.4319, 0.5465], ["O", 0.836, 0.8668, 0.584], ["O", 0.1978, 0.4074, 0.7885], ["Nb", 0.1744, 0.7312, 0.5036], ["O", 0.6554, 0.4183, 0.4762], ["O", 0.1804, 0.5645, 0.1388], ["O", 0.0151, 0.33, 0.8733], ["O", 0.8044, 0.2796, 0.5655], ["O", 0.2619, 0.8986, 0.7197], ["O", 0.3445, 0.0217, 0.5425], ["O", 0.4442, 0.1731, 0.9894], ["Si", 0.5159, 0.7403, 0.5592], ["O", 0.9196, 0.8986, 0.9803], ["O", 0.755, 0.3684, 0.28], ["O", 0.9749, 0.6257, 0.2856], ["O", 0.992, 0.0379, 0.1202], ["O", 0.0072, 0.4496, 0.6821], ["O", 0.4951, 0.3645, 0.1014]]}, "structure_after_r2scan": {"lattice_angstrom": [[12.031, -0.06, 0.048], [-0.06, 12.049, 0.218], [0.048, 0.218, 11.714]], "sites_fractional": [["O", 0.3409, 0.9604, 0.9158], ["O", 0.0135, 0.2632, 0.5129], ["O", 0.8643, 0.1666, 0.2256], ["O", 0.025, 0.0912, 0.8941], ["Nb", 0.3947, 0.1124, 0.4109], ["Nb", 0.9227, 0.2143, 0.8636], ["Nb", 0.2961, 0.6229, 0.0687], ["Si", 0.6884, 0.452, 0.3402], ["Si", 0.9906, 0.6749, 0.834], ["Si", 0.7199, 0.3817, 0.5851], ["O", 0.6708, 0.9354, 0.7271], ["O", 0.3703, 0.3391, 0.8902], ["O", 0.0897, 0.768, 0.8249], ["O", 0.5176, 0.7891, 0.4321], ["O", 0.1373, 0.9224, 0.9836], ["O", 0.1712, 0.4054, 0.4303], ["O", 0.2844, 0.825, 0.4776], ["Si", 0.866, 0.0864, 0.1209], ["O", 0.0495, 0.8466, 0.5183], ["O", 0.8912, 0.6999, 0.9261], ["O", 0.7744, 0.5575, 0.355], ["O", 0.4643, 0.0202, 0.7262], ["O", 0.4543, 0.2458, 0.4578], ["Si", 0.7785, 0.8742, 0.227], ["O", 0.8143, 0.781, 0.1359], ["O", 0.5078, 0.0075, 0.3654], ["O", 0.2439, 0.6237, 0.6067], ["O", 0.4002, 0.1636, 0.2471], ["O", 0.6441, 0.7511, 0.6123], ["O", 0.5806, 0.4739, 0.2608], ["O", 0.5576, 0.9888, 0.9222], ["O", 0.8883, 0.0778, 0.5234], ["Si", 0.3064, 0.4477, 0.8444], ["Si", 0.7045, 0.873, 0.611], ["Si", 0.6574, 0.27, 0.8014], ["O", 0.4656, 0.6223, 0.5739], ["O", 0.5833, 0.3066, 0.9076], ["O", 0.2564, 0.7473, 0.1529], ["O", 0.1613, 0.6691, 0.3725], ["Si", 0.5843, 0.0185, 0.787], ["O", 0.2559, 0.2057, 0.422], ["Si", 0.3585, 0.5527, 0.6217], ["O", 0.9246, 0.655, 0.714], ["O", 0.6386, 0.141, 0.7747], ["O", 0.9525, 0.4296, 0.3724], ["O", 0.0531, 0.2799, 0.2866], ["O", 0.6339, 0.3457, 0.6868], ["Si", 0.5838, 0.901, 0.3897], ["Nb", 0.9049, 0.319, 0.2265], ["O", 0.661, 0.9396, 0.4962], ["O", 0.923, 0.3674, 0.0886], ["Si", 0.3795, 0.9439, 0.6543], ["Nb", 0.1255, 0.0048, 0.2526], ["O", 0.4464, 0.8296, 0.6395], ["O", 0.2159, 0.0881, 0.131], ["Si", 0.9077, 0.5599, 0.3768], ["Si", 0.0238, 0.9892, 0.9847], ["O", 0.4207, 0.9875, 0.1158], ["Si", 0.9084, 0.1997, 0.5739], ["O", 0.375, 0.4058, 0.2874], ["O", 0.2763, 0.5167, 0.9542], ["Si", 0.4396, 0.0228, 0.9815], ["Si", 0.9073, 0.7798, 0.0331], ["O", 0.3811, 0.5219, 0.7549], ["O", 0.3018, 0.7326, 0.9331], ["O", 0.864, 0.8832, 0.3369], ["Si", 0.0579, 0.3407, 0.4067], ["Nb", 0.1103, 0.6929, 0.2154], ["O", 0.9342, 0.1793, 0.7087], ["O", 0.0993, 0.8586, 0.2526], ["Nb", 0.3232, 0.3468, 0.4287], ["O", 0.0469, 0.5553, 0.8675], ["O", 0.7869, 0.2879, 0.8333], ["O", 0.0241, 0.7411, 0.0875], ["Si", 0.3366, 0.064, 0.1875], ["Nb", 0.9317, 0.9348, 0.4719], ["O", 0.8455, 0.146, 0.9991], ["Nb", 0.2287, 0.8536, 0.8733], ["Si", 0.4655, 0.2895, 0.973], ["Si", 0.0656, 0.4441, 0.7976], ["O", 0.7798, 0.9887, 0.1516], ["O", 0.6563, 0.861, 0.281], ["O", 0.4258, 0.5631, 0.1346], ["O", 0.942, 0.5997, 0.5032], ["Si", 0.9119, 0.5508, 0.6317], ["O", 0.7928, 0.4884, 0.6249], ["O", 0.2812, 0.0002, 0.3069], ["Si", 0.4684, 0.445, 0.1918], ["O", 0.0399, 0.0375, 0.3748], ["O", 0.3549, 0.4382, 0.5527], ["O", 0.8373, 0.8662, 0.589], ["O", 0.1942, 0.4153, 0.777], ["Nb", 0.176, 0.7387, 0.5096], ["O", 0.6521, 0.4138, 0.4698], ["O", 0.1691, 0.5622, 0.1463], ["O", 0.0152, 0.3369, 0.8703], ["O", 0.8006, 0.2779, 0.5583], ["O", 0.2636, 0.903, 0.7185], ["O", 0.3556, 0.0238, 0.5442], ["O", 0.4353, 0.1584, 0.9849], ["Si", 0.5165, 0.7453, 0.5643], ["O", 0.9195, 0.9045, 0.9737], ["O", 0.7597, 0.3607, 0.2769], ["O", 0.9691, 0.632, 0.2791], ["O", 0.9986, 0.0363, 0.1173], ["O", 0.0024, 0.4588, 0.6756], ["O", 0.4762, 0.355, 0.0923]]}, "run_times": ["r²SCAN and HSE06 on the channel's crystal in our DFT code (8 atoms): 8 s on 16 vCPUs (Intel Xeon).", "melt, quench and vibrations of the glass with PET-MAD, 6 runs (107 atoms): 1,964 to 2,079 s each on 4 vCPUs (AMD EPYC).", "r²SCAN relaxation of the glass in our DFT code, 6 runs (107 atoms): 195 to 845 s each on 16 vCPUs (AMD EPYC).", "levels of the glass in our DFT code, once with HSE06 and twice with dielectric-dependent PBE0, 6 runs (107 atoms): 280 to 565 s each on 16 vCPUs (AMD EPYC, Intel Xeon).", "melt and quench of the insulator on the channel with PET-MAD, 10 runs (284 atoms): 806 to 1,575 s each on 16 vCPUs (AMD EPYC, Intel Xeon).", "r²SCAN relaxation of the stack in our DFT code, 10 runs (380 atoms): 199 to 353 s each on 16 vCPUs (AMD EPYC, Intel Xeon)."]}